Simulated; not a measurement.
{"formula": "YHf2Pt2", "space_group": "I4/mmm", "property": "optical response and colour of a metal", "method": {"name": "r²SCAN", "program": "dft", "known_error": "In our tests on 21 metals, its reflectance near 633 nm missed the measured one by 4 percentage points in the median, but by 19 to 28 in copper, TiN and AuAl₂, and in an earlier test by 38 in VN."}, "notes": ["The spectrum is that of independent particles, without local fields or spin–orbit coupling. The free electrons' damping isn't calculated, but taken as 0.1 eV. The transitions between bands are smeared by 0.1 eV, and their lifetimes, which would smooth peaks and dips, are left out.", "A reflectance is a flat surface's at normal incidence, and the colour is that of its mirror reflection in daylight. They and ε are means over polarisations. The film is free-standing and has that mean ε, and the sunlight is AM1.5G. The sphere is far smaller than the wavelength, and a value for a range is a mean over photon energy.", "The lowest plasmon is taken as the first energy at which ε₁ rises through zero with an ε₂ under 2, or under 5 if that zero is sharp. The strongest peak of energy loss can lie far higher. Over 8 eV ε₁ often grazes zero, so the plasmon can be many eV wide, and another zero could have counted. Its energy hasn't been tested against measurement."], "structure": {"cell": {"a": 4.544, "c": 10.788}, "sites": [["Y", "2a", 0, 0, 0], ["Hf", "4d", 0, 0.5, 0.25], ["Pt", "4e", 0, 0, 0.3791]], "relaxed_in": "r²SCAN", "starting_structure": "a calculated one from the Alexandria database"}, "values": {"unscreened_plasma_energy_of_free_electrons_eV": 3.98, "least_unscreened_plasma_energy_over_polarisations_eV": 3.8, "polarisation_of_plasmon_and_onset": "along c", "lowest_plasmon_eV": 13.58, "interband_onset_eV": null, "reflectance_percent": {"450 nm": 37, "550 nm": 46, "633 nm": 48, "650 nm": 50}, "permittivity_at_633_nm": {"ε1": -0.05, "ε2": 14}, "interband_ε2": {"0.5 eV": 28, "0.75 eV": 30, "1 eV": 27, "1.25 eV": 18, "1.5 eV": 18, "2 eV": 14, "3 eV": 7.1, "5 eV": 8.2}, "plasmonic_quality_−ε1/ε2_at_633_nm": 0.0, "colour_CIELAB": {"L*": 73, "a*": -2, "b*": 9, "C*": 9}, "sunlight_absorbed_by_an_opaque_piece_percent": 49, "daylight_through_a_10_nm_film_percent": 33, "width_of_hyperbolic_range_eV": 0.0, "absorption_of_a_small_sphere_in_water_um2_per_um3": {"400 to 700 nm": 20, "700 to 1350 nm": 7.1}, "mean_interband_ε2_from_800_to_2500_nm": 24}, "ground_state": {"method": "r²SCAN", "program": "dft", "energy_above_hull_meV_per_atom": 86, "magnetic_order": "none"}, "notes_on_the_results": {"notes": ["The free electrons' plasma energy is 3.98 eV (3.8 across c and 4.3 along c). The plasmon is given for light polarised along c, where the crystal conducts best. That polarisation's ε₁ first rises through zero at 2.00 eV, but with an ε₂ of 18 that is too damped to count as a plasmon. The lowest zero that is sharp, or has little loss, is the plasmon at 13.58 eV.", "Up to 8 eV, the mean ε₂ of the transitions between bands has local peaks of 12 at 4.3 eV and 11 at 5.6 eV. For light polarised along c, the ε₂ of the transitions between bands is already over 1 at 0.3 eV, the lowest energy that is looked at, so no onset is given. A clear window, in which it stays under 1 just above the plasmon, is looked for only where the plasmon lies under 5 eV.", "At 633 nm, by axis, ε is 0.17 + 12i across c and −0.50 + 18i along c. Depending on the polarisation, it reflects 45% across c and 52% along c, a contrast of 7 points.", "Between 0.5 and 5 eV, a small sphere of it in water absorbs with its most prominent peak at 2.76 eV, where its cross-section for each volume is 27 μm² per μm³ and ε is −2.9 + 9.7i for the polarisation that absorbs most. By 5 eV that cross-section has risen further, to 42. The sphere's plasmon needs ε₁ near −3.5 and a small ε₂.", "From 2.12 eV to 3.50 eV, ε₁ is negative for one polarisation and positive for another, and that is the widest of several such stretches. But to count as hyperbolic it has to be larger in size than ε₂ in both, and no such range is 0.05 eV wide. Within that stretch it comes nearest at 2.76 eV, where ε is 2.2 + 7.0i across c and −2.9 + 9.7i along c."]}, "run_times": {"this_property": ["r²SCAN single point with independent-particle optics (5 atoms, 512 k-points, 108 bands, k·p interpolation between the k-points): 63 s on 4 vCPUs (AMD EPYC)."]}}